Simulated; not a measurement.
{"property": "core-level binding energies and their shifts (XPS)", "surface": "bare Co(0001)", "species": "CF2 (difluorocarbene), after a reaction on the surface. It is split into CF (bonded to the surface's Co) and F (bonded to the surface's Co). Within the adsorbate 1 C–F bond opened.", "structure_from": "r²SCAN+rVV10 in our DFT code relaxed it, after a search with a learned potential. That search was for the whole adsorbate and met this product on the way, so other products may lie lower, and the barrier to it wasn't calculated. In that functional it lies at -3.82 eV from the clean slab and the free adsorbate.", "series": ["Core levels of the products of the adsorption of CFx on bare Co(0001), changing the number of F", "Core levels of the products of the adsorption of CF2 on the close-packed faces of bare metals, changing the metal", "Core levels of the products of the adsorption of CF2 on the metals, nitrides and oxides that meet in selective deposition, changing the surface"], "slab": "The slab was cut from the bulk crystal, with 4 atomic layers. The lowest 2 are held at the bulk's places. Here its cell has 64 Co, C and 2 F in all, on 0.84 nm², which makes 1.19 of the added species per nm².", "definition": "A binding energy is the energy that takes one electron out of that atom's core shell, with the other electrons relaxed and the nuclei held, as in the main line of an X-ray photoelectron spectrum (XPS). It counts from the Fermi level. For a shift from a gas, the clean face's work function is added. A shift is this line less the other, so that a positive one is a higher binding energy. Its initial-state part is the change in the depth of the shell's Kohn–Sham level without a hole, and its final-state part is the rest, which is negative where the hole is better screened. Satellites, multiplets and vibrations are left out.", "method": "Plane-wave PAW DFT in VASP 6.6.1, in r²SCAN, RPBE and PBEsol, all on that one structure, with a cutoff of 450 eV, real-space projectors, Gaussian smearing of 0.15 eV, a shifted 3×3 mesh, and the Coulomb kernel cut off across the vacuum. The PAW files are Co, C and F. Each energy is the difference of two self-consistent total energies, with and without the hole (ΔSCF). The hole is spherical and has no spin, and the rest of the core is frozen. The runs are spin-polarised, with a free moment. The electron goes to the Fermi level. Our own classical correction, for a charge and its mirror image with the calculated dipole, takes out the repulsion of the hole's periodic images. Charges are Bader's, from critic2, and count the hole's own. They're only a rough guide to a shift, since a hole makes its atom's basin swell, and the border between two atoms of one element moves easily. So a species' gain of Bader electrons overstates what the hole draws from the slab, most of all where its atom is bonded to the surface. A bond here is a distance within about 0.4 Å of the sum of two covalent radii.", "scale": "The calculation gives only differences, so each functional is made to match one measured line of each element, which no shift depends on: F 1s at 694.31 eV in HF gas (as given by Beach, 1985); C 1s at 290.84 eV in CH4 gas (as given by Wang and Chong, 2025); Co 2p3/2 at 778.06 eV from the Fermi level in CoTe₂ (as given by Shelke et al., 2025).", "known_errors": "Our lab check was on faces of metals, clean and with atoms or small molecules. r²SCAN missed 19 measured shifts of the substrate's own top atoms by 0.07 eV on average, or 20% of their mean size (RPBE by 0.06 eV and PBEsol by 0.06 eV), and by 0.1 at most, and had the right sign in 15 of the 15 of 0.2 eV or more. It missed 34 binding energies by 0.20 eV on average, or 0.05% (RPBE by 0.26 eV and PBEsol by 0.27 eV), and by 0.7 at most. In a change of those from one species or surface to another it missed by 0.29 eV, or 23% of the changes' mean size. That met our own marks. It had no case like this one, with such a species on this sort of substrate, so these values' errors may be larger. The scale of Co is set in a metallic crystal, and carries over to other materials less well. On such scales r²SCAN's binding energies of gases were off from measurements by -0.1 to +0.1 eV for Sn, -1.2 to -0.3 eV for Ti, -1.1 to -0.3 eV for Cr, +0.3 to +0.4 eV for Fe and +0.2 to +0.9 eV for Co (at most 0.3%), and no other element was tested. A distance between such a line and another element's has that error too, and shifts between like compounds should be surer. On the molecules by which we chose the PAW files, r²SCAN's shifts differed on average from those of all-electron PySCF, whose whole core relaxes, by 0.03 eV for F (3%; 8 molecules; 0.01 eV in the final-state part alone), 0.05 eV for C (1%; 10 molecules; 0.03 eV in the final-state part alone) and 0.04 eV for Co (5%; 2 molecules; 0.17 eV in the final-state part alone). In tests on Al, Cu or Ru, a line moved by 0.02 eV on average and 0.07 at most with the holes twice as far apart, at the same coverage (6 holes, in PBEsol); by 0.01 eV on average and 0.02 at most with a finer k-mesh (6 holes, in PBEsol); by 0.04 eV on average and 0.14 at most with a cutoff of 600 eV and exact projectors (6 holes, in r²SCAN). At the top of a tall species the holes' distance moved one by 0.11 eV. No thicker slab of a metal was tested. No shift of a surface species from a free molecule was checked against measurements, and such a one also has the error of the face's vacuum level. The lines are for this coverage, and include the field of the species in the other cells. In three PBEsol tests outside metals, a quarter of the coverage moved a line by 0.14 to 0.37 eV, or 14 to 27% of the species' change to the vacuum level. A line also depends on its structure: bonds 0.02 Å shorter moved one molecule's Hf 4f by 0.22 eV.", "substrate": {"about": "Its own lines are of a hole in a supercell of 36 atoms of the bulk crystal, at the slab's calculated lattice. The scales' crystals have lattices of their own, so even a pure metal's line can differ a little from the one that sets its scale.", "binding_energy_eV": {"Co 2p3/2": {"r²SCAN": 778.42, "RPBE": 778.29, "PBEsol": 778.35}}, "clean_face's_work_function_eV": {"r²SCAN": 5.01, "RPBE": 4.78, "PBEsol": 5.1}, "work_function_with_the_species_in_r²SCAN_eV": 5.28}, "lines": [{"line": "F 1s", "atom": "F1", "which_is": "F, bonded to 3 Co of the surface", "atoms_like_it_with_itself": 1, "bond_lengths_ang": {"surface Co": [2.01, 2.03, 2.04]}, "height_over_the_clean_face's_outermost_heavy_atom_ang": 1.5, "binding_energy_eV": {"r²SCAN": 683.8, "RPBE": 683.75, "PBEsol": 683.84}, "shifts": [{"from": "free CF2's F bonded to C", "eV": {"r²SCAN": -6.67, "RPBE": -6.82, "PBEsol": -6.59}, "initial-state_part_in_r²SCAN_eV": -2.23, "final-state_part_in_r²SCAN_eV": -4.44}], "in_r²SCAN": {"bader_charge_without_and_with_the_hole_e": [-0.7, -0.06], "species'_gain_of_bader_electrons_with_the_hole": 0.38, "correction_for_the_hole's_images_already_included_eV": -0.01}}, {"line": "C 1s", "atom": "C2", "which_is": "C in CF, bonded to F, and to 3 Co of the surface", "atoms_like_it_with_itself": 1, "bond_lengths_ang": {"F": [1.32], "surface Co": [1.86, 1.87, 1.88]}, "height_over_the_clean_face's_outermost_heavy_atom_ang": 1.3, "binding_energy_eV": {"r²SCAN": 284.78, "RPBE": 284.93, "PBEsol": 285.15}, "shifts": [{"from": "free CF2's C bonded to 2 F", "eV": {"r²SCAN": -8.41, "RPBE": -8.16, "PBEsol": -7.86}, "initial-state_part_in_r²SCAN_eV": -1.86, "final-state_part_in_r²SCAN_eV": -6.55}], "in_r²SCAN": {"bader_charge_without_and_with_the_hole_e": [0.14, -0.41], "species'_gain_of_bader_electrons_with_the_hole": 1.28, "moment_without_and_with_the_hole_muB": [-0.12, 0.14], "correction_for_the_hole's_images_already_included_eV": 0.0}}, {"line": "F 1s", "atom": "F3", "which_is": "F in CF, bonded to C", "atoms_like_it_with_itself": 1, "bond_lengths_ang": {"C": [1.32]}, "height_over_the_clean_face's_outermost_heavy_atom_ang": 2.6, "binding_energy_eV": {"r²SCAN": 685.89, "RPBE": 685.95, "PBEsol": 685.98}, "shifts": [{"from": "free CF2's F bonded to C", "eV": {"r²SCAN": -4.59, "RPBE": -4.62, "PBEsol": -4.45}, "initial-state_part_in_r²SCAN_eV": -0.54, "final-state_part_in_r²SCAN_eV": -4.05}], "in_r²SCAN": {"bader_charge_without_and_with_the_hole_e": [-0.64, 0.01], "species'_gain_of_bader_electrons_with_the_hole": 0.86, "correction_for_the_hole's_images_already_included_eV": -0.05}}, {"line": "Co 2p3/2", "atom": "Co4", "which_is": "surface Co bonded to 9 Co, and to C of the species", "atoms_like_it_with_itself": 3, "bond_lengths_ang": {"Co": "2.42 to 2.49", "species C": [1.88]}, "height_over_the_clean_face's_outermost_heavy_atom_ang": 0.1, "doubt": "The atom has a moment, so its measured line is split by the hole's spin, and this is only about the mean of those parts.", "binding_energy_eV": {"r²SCAN": 778.43, "RPBE": 778.26, "PBEsol": 778.3}, "shifts": [{"from": "the substrate's own line", "eV": {"r²SCAN": 0.01, "RPBE": -0.03, "PBEsol": -0.05}, "initial-state_part_in_r²SCAN_eV": -0.01, "final-state_part_in_r²SCAN_eV": 0.02}], "in_r²SCAN": {"bader_charge_without_and_with_the_hole_e": [0.09, -0.02], "moment_without_and_with_the_hole_muB": [1.52, 0.23], "correction_for_the_hole's_images_already_included_eV": 0.0}}, {"line": "Co 2p3/2", "atom": "Co5", "which_is": "surface Co bonded to 9 Co, and to F of the species", "atoms_like_it_with_itself": 3, "bond_lengths_ang": {"Co": "2.41 to 2.55", "species F": [2.01]}, "height_over_the_clean_face's_outermost_heavy_atom_ang": 0.1, "doubt": "The atom has a moment, so its measured line is split by the hole's spin, and this is only about the mean of those parts.", "binding_energy_eV": {"r²SCAN": 778.36, "RPBE": 778.12, "PBEsol": 778.17}, "shifts": [{"from": "the substrate's own line", "eV": {"r²SCAN": -0.05, "RPBE": -0.17, "PBEsol": -0.18}, "initial-state_part_in_r²SCAN_eV": -0.09, "final-state_part_in_r²SCAN_eV": 0.04}], "in_r²SCAN": {"bader_charge_without_and_with_the_hole_e": [0.2, 0.06], "moment_without_and_with_the_hole_muB": [1.96, 0.6], "correction_for_the_hole's_images_already_included_eV": 0.0}}], "agreement_of_the_functionals": {"shifts_whose_sign_they_agree_on": 3, "shifts_whose_sign_they_disagree_on": 0, "other_shifts_within_0.1_eV_of_zero_in_one_or_more": 2, "their_mean_span": "0.23 eV, or 6% of the shifts' mean size"}, "clean_face's_top_atoms'_binding_energies_in_r²SCAN_eV": ["Co bonded to 9 Co, 0.0 Å deep: 778.28", "Co bonded to 12 Co, 1.9 Å deep: 778.47"], "structure": {"about": "In Å, with z along the outward normal. The atoms with lines are numbered, and the rest of the species and the slab's nearest atoms follow.", "cell_ang": [[9.853, 0.0, 0.0], [-4.927, 8.533, 0.0], [0.0, 0.0, 19.0]], "atoms": ["F1 0.00 0.00 0.00", "C2 1.24 -3.56 -0.14", "F3 1.24 -3.56 1.17", "Co4 1.24 -5.01 -1.34", "Co5 0.00 1.44 -1.40", "Co 2.48 -2.88 -1.35", "Co -0.02 -2.91 -1.36", "Co 1.29 -0.75 -1.37", "Co -1.27 -0.77 -1.40", "Co -1.22 3.52 -1.48", "Co -1.22 2.10 -3.39", "Co 1.22 2.10 -3.38", "Co 2.43 -7.12 -1.48", "Co 1.24 3.53 -1.49", "Co 0.00 -0.02 -3.36", "Co 0.01 -7.14 -1.47", "Co 2.45 -4.29 -3.37", "Co 0.00 -4.29 -3.36", "Co 1.23 -6.42 -3.40", "Co -1.24 -5.01 -1.46", "Co 2.50 1.40 -1.49", "Co 0.00 4.24 -3.41", "Co 2.47 -8.56 -3.38", "Co 2.44 -0.03 -3.39", "Co 1.22 -2.16 -3.34", "Co 3.69 2.11 -3.41"]}, "run_times": ["the ground state of a slab in VASP, in PBEsol and then RPBE and then r²SCAN (67 atoms): 5,502 s on 16 vCPUs (AMD EPYC).", "a core hole of a slab in VASP, in PBEsol and then RPBE and then r²SCAN, 5 runs (67 atoms): 3,756 to 13,065 s each on 16 vCPUs (AMD EPYC, Intel Xeon)."]}